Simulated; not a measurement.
{"formula": "RbAu3Se2", "space_group": "P-3m1", "property": "relaxed structure and formation energy", "method": {"name": "r²SCAN+rVV10", "program": "our DFT code", "known_error": "On compounds with a large volume per atom in our tests, it missed measured formation enthalpies by 0.06 eV per atom and volumes by 1.7% on average. Its competing phases and elements may have used one too. Put on one zero, their energies agreed within 0.13 meV per atom in nine of ten, but about one magnetic run in fifty ended in another state."}, "notes": ["A learned potential took the relaxation's first steps, and DFT finished it. No distortion of lower symmetry was looked for, except any that an order of spins or orbitals brings, so the crystal may be unstable against one.", "The values with spin–orbit coupling rest on a further run, with no atom moved. All the others leave it out. In our tests on six compounds, our DFT code and VASP differed by 0.01 eV per atom on average in the coupling's effect on the formation energy.", "The hull is built from a list of measured and predicted phases of these elements, in the same method. Most of those were relaxed by a learned potential and then loosely by DFT, which in a few left the potential's cell as it was.", "In our tests the cohesive energies of 22 transition metals missed by 0.4 eV per atom on average, and a compound carries its elements' errors in proportion.", "The formation energy is relative to bcc Rb, fcc Au and trigonal Se.", "The gap in r²SCAN+rVV10 is typically 20 to 30% too narrow, by our tests.", "With spin–orbit coupling a gap in r²SCAN+rVV10 is usually too narrow, so it needn't be nearer the real one than the gap without."], "values": {"formation_energy_eV_per_atom": -0.437, "energy_above_hull_meV_per_atom": 24, "cohesive_energy_eV_per_atom": 3.38, "band_gap_eV": 1.53, "gap_is_direct": false, "least_direct_gap_eV": 2.04, "density_g_per_cm3": 8.3, "volume_Å3_per_atom": 27.83, "magnetic_order": "none", "formation_energy_with_spin_orbit_eV_per_atom": -0.417, "band_gap_with_spin_orbit_eV": 1.3, "least_direct_gap_with_spin_orbit_eV": 1.79, "dimensions_of_bonding": 3, "is_polar": false, "nearest_neighbours_Å": {"Au–Se": 2.46, "Rb–Se": 3.62}, "neighbours": {"Rb": "6 Se at 3.62 Å", "Au": "2 Se at 2.46 Å (180° apart) and 4 Au at 3.04 Å", "Se": "3 Au at 2.46 Å and 3 Rb at 3.62 Å"}, "lowest_mixture_of_other_formulas": [{"formula": "RbAuSe2", "space_group": "P4/mbm", "share_of_atoms": 0.667, "formation_energy_eV_per_atom": -0.691, "structure_is_by_analogy": true}, {"formula": "Au", "share_of_atoms": 0.333}], "energy_above_that_mixture_meV_per_atom": 24}, "measured": ["Measured at an unlisted temperature: a = 6.112 Å and c = 5.224 Å (Klepp and Weithaler, Journal of Alloys and Compounds, 1996; COD 1510509). The relaxed volume is 1.2% smaller. In the measured cell, the relaxed fractional coordinates put every atom within 0.04 Å of its measured place.", "Measured: volume 28.17 Å³/atom (diffraction)."], "structure": {"cell": {"a": 6.076, "c": 5.223}, "sites": [["Rb", "1a", 0, 0, 0], ["Au", "3f", 0.5, 0, 0.5], ["Se", "2d", "1/3", "2/3", 0.1691]], "relaxed_in": "r²SCAN+rVV10", "before_relaxation": {"source": "a measured one from the Crystallography Open Database", "space_group": "P-3m1", "cell": {"a": 6.112, "c": 5.224}, "sites": [["Rb", "1a", 0, 0, 0], ["Au", "3f", 0.5, 0, 0.5], ["Se", "2d", "1/3", "2/3", 0.175]]}}, "notes_on_the_results": {"notes": ["Learned potentials relaxed some other structures of this formula and put them higher, and DFT didn't calculate them. The nearest is in space group C2/m, and is estimated to lie about 120 meV per atom higher.", "The relaxed crystal is itself among the listed phases, one from the Materials Project, and the Materials Project or the COD lists a sample in its space group.", "No moments survive from a start with parallel spins.", "The band gap is indirect, from A to a point near k = (0, 0, 0.12). The least direct gap lies at a point near k = (0, 0, 0.17). Here k is in the reciprocal axes of the conventional cell."]}, "run_times": {"relaxation_and_ground_state": ["Our DFT code, r²SCAN+rVV10 single point, 3 runs (6 atoms): from 7 s (48 k-points) to 15 s (252 k-points) on 4 vCPUs (AMD EPYC), summing to 31 s.", "Our DFT code, r²SCAN+rVV10 relaxation (6 atoms, 80 k-points, 6 steps): 12 s on 4 vCPUs (AMD EPYC).", "Our DFT code, r²SCAN+rVV10 single point with band energies, 2 runs (6 atoms, 80 k-points): 8 s (bands at 16 k-points) and 16 s (bands at 53 k-points) on 4 vCPUs (AMD EPYC).", "Our DFT code, r²SCAN+rVV10+SOC single point with band energies (6 atoms, 48 k-points, bands at 11 k-points): 19 s on 4 vCPUs (AMD EPYC).", "Our DFT code, r²SCAN+rVV10+SOC single point with band energies (6 atoms, 48 k-points, with a search for the band edges over many further k-points): 8 s on 16 vCPUs (AMD EPYC).", "Together these used 7.9 vCPU-minutes."]}}